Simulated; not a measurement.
{"formula": "LiNbTeO6", "space_group": "R3", "property": "Bader charges", "method": {"name": "r²SCAN, with Bader's analysis of the density", "program": "our DFT code", "known_error": "In our tests on over 100 crystals, our DFT code's and VASP's mean charges of an element differed by 0.01 e in the median, and by about 0.3 e at most, in perchlorates, where our DFT code's match a calculation with all the electrons."}, "notes": ["Sites are numbered by element in the order of the structure's list, and are given only where an element's atoms differ by 0.05 e or more.", "A Bader charge is not an oxidation state: in a salt it's usually smaller, and in an alloy it also counts how the atoms share the space.", "Our own script averages the atoms' charges, and gives any maximum of the density on a bond between two like atoms of a non-metal or metalloid to those atoms.", "The values leave out spin–orbit coupling.", "The remaining notes are on the crystal's structure and ground state.", "The gap in r²SCAN is typically 20 to 30% too narrow, by our tests."], "structure": {"cell": {"a": 5.124, "c": 13.467}, "sites": [["Li", "3a", 0, 0, 0], ["Nb", "3a", 0, 0, 0.2793], ["Te", "3a", 0, 0, 0.7802], ["O", "9b", 0.0138, 0.4075, 0.5365], ["O", "9b", 0.0444, 0.705, 0.3696]], "relaxed_in": "r²SCAN", "starting_structure": "a calculated one, made by putting other elements into a structure from the Materials Project or the Crystallography Open Database and relaxing it with the learned potential PET-OMat"}, "values": {"mean_charges_e": {"Li": 0.91, "Nb": 2.94, "Te": 3.56, "O": -1.23}, "charges_of_unlike_sites_e": {"O1": -1.2, "O2": -1.27}, "mean_basin_volumes_Å3": {"Li": 3.0, "Nb": 8.9, "Te": 8.2, "O": 13.7}}, "ground_state": {"method": "r²SCAN", "program": "our DFT code", "energy_above_hull_meV_per_atom": 0, "magnetic_order": "none"}, "run_times": {"this_property": ["Our DFT code, r²SCAN single point with Bader charges (9 atoms, 432 k-points): 30 s on 4 vCPUs (Intel Xeon)."]}}